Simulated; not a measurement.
{"title": "the first reaction of H• near the Ge–Si back bond of (*Si)GeCl₃, on Si₀.₅Ge₀.₅(100)-(2×1), with one Cl on each dimer atom (after 2 Cl₂), at site 2", "sort": "an etchant's first reaction at a bond", "process": "chemical etching, by neutral molecules or atoms in a vacuum, with no ions, light or solvent", "equation": "the surface + H(g) → H (on the site's own Ge50), with the surface's Ge38–Si47 and Ge50–Cl74 parted, and Si47–Cl74 formed", "notation": "A star marks an atom that is bound to the rest of the solid, a dot a dangling bond, and (g) one molecule or atom in the gas.", "surface": "Si₀.₅Ge₀.₅(100)-(2×1), with one Cl on each dimer atom. The surface had already been through (*Si)₂(*SiCl)GeCl + Cl₂(g) → (*Si)₂GeCl₂ + *SiCl₂. Then came (*Si)₂GeCl₂ + Cl₂(g) → (*Si)GeCl₃ + *SiCl. Each earlier step gave the lowest such product that a search found, whatever its barrier.", "molecules": ["H, hydrogen atom"], "method": {"slab": "The slab was cut from the bulk crystal, with 7 atomic layers and an H-capped back. The lowest 2 layers and their H are held. For this record DFT relaxed all but the 32 held atoms of the slab's 84 (Ge₂₈Si₂₈H₁₆Cl₁₂), in a periodic cell of 11.07 by 11.07 Å at 90° (1.22 nm²) that is 25 Å high.", "dft": "Plane-wave PAW DFT, with a cutoff of 510 eV (around which the plane waves fade out), a 2×2 mesh of k-points shifted from Γ by 0.5 and 0.5 of a step, Gaussian smearing of 0.01 eV and a dipole correction. Each gas is one molecule in a box, at the same cutoff. Structures were converged on r²SCAN+rVV10's own forces, to 0.03 eV/Å unless a doubt says otherwise, by our optimiser, in which a learned potential only chooses the next point. Each energy is then a single point with a search for lower electronic states, magnetic ones included. The values in HSE06-D3(BJ), rev-vdW-DF2 and RPBE are such single points on r²SCAN+rVV10's structures, and not those methods' own minima or saddles. RPBE has no dispersion term, so can put a state that dispersion binds, as it does a large adsorbed molecule, far too high.", "search": "Paths were searched with the potential PET-MAD (PET-MAD-S 1.6, learned from r²SCAN without spin), with D3(BJ) added. From 2 choices of reacting atoms it relaxed 80 poses with the bonds half made, tried to climb from 1 of them to saddles, and drove the bonds from 26 other starts, and found 0 paths. The choices were of these sorts: at the reacting atom; at its neighbour. One of the lowest paths was then tried in DFT. Each saddle has a negative curvature in DFT, and was followed down on both sides. A lower path, or another reaction altogether, may exist. Any barrier between the gas and the path's start wasn't searched for in DFT. Beside those counts, a second search from 21 new starts, with another learned potential, offered DFT one further path. The path that is given came from it. Paths that begin after some other reaction were refused.", "clusters": "A value “on a cluster” is the slab's in HSE06-D3(BJ), plus the named method's less HSE06-D3(BJ)'s on H16Cl3Ge6Si3, which is cut from each structure around the reacting atoms, with H on its 15 cut bonds. A gas is its own cluster. Those runs are the DFT code's, all-electron and scalar-relativistic, with the functionals in x2c-TZVPPall with added diffuse functions, and with no counterpoise correction. Whatever the cluster leaves out, such as most of a molecule's binding by dispersion, stays the hybrid's. As a test of the cut, the change from r²SCAN+rVV10 to HSE06-D3(BJ) in the barrier differs by 0.00 eV between cluster and slab, or 1% of that value.", "zero_point_terms": "They are harmonic, from the vibrations of 9 atoms at and around the reacting bonds, with all the others held.", "warnings": "The optimiser's points go through the program's interface for dynamics, which can warn of a trajectory's energy whenever the search jumps to an unrelated structure. A real change of electronic state at a given structure shows against its single point, and is then listed as a doubt."}, "known_errors": ["For five abstractions of H from silanes and germane by H or Br atoms in the gas, whose measured activation energies are 0.03 to 0.22 eV, r²SCAN+rVV10 and HSE06-D3(BJ) gave no barrier, and CCSD(T) on r²SCAN+rVV10's paths was 67% too low, so all missed our mark. The highest step of one atom's removal didn't predict the measured activation energies of eight whole etches of Si and SiO₂, and missed our mark. Three of those, all by halogens or their atoms, had a stage for which no path to a stable product was found, and the other five were off by 0.8 eV on average (about 80%).", "In a random 44 steps with a whole barrier, a harder search from another seed moved that by a mean 0.04 eV (3%), and lowered no highest saddle by over 0.05 eV, but in two it found only a barrier 0.3 or 0.5 eV (5 or 48%) higher. Of eight with a partial or stray path, it lowered one by 1.05 eV (75% of those barriers' mean). Of 11 with no barrier, it gave a saddle in one. ", "Energies are electronic ones, extrapolated to no smearing, with no zero-point, thermal or entropy terms and no spin–orbit coupling. They hold for this slab and coverage, and the slab's size wasn't varied for this case.", "A surface that earlier steps prepared may not be in its lowest form. ", "Only this bond was searched, so the etchant may react more easily at another. "], "doubts": ["Semilocal DFT spreads an unpaired electron too widely, which usually lowers a radical's barriers, and can remove them.", "The alloy is one random arrangement, with each layer half Ge and every dimer Si–Ge, whereas Ge gathers at a real face.", "Some of these results are doubtful; see the notes after them."], "reacting_bonds": {"mechanism_searched": "A search for the cleavage of just this bond found no path from the whole etchant and surface. So this one asked only for the radical's binding to either of its atoms, and the equation tells what followed.", "how_the_search_began": "at the reacting atom", "bonds_to_form": ["Ge50–H85"]}, "outcome": "One saddle was found on the path.", "values": [{"quantity": "barrier", "definition": "The energy of the saddle less that of the path's start. That minimum lies above the reactants apart in ωB97M-V on a cluster, so there the rise from the gas is larger.", "eV": {"r²SCAN+rVV10": 0.24, "HSE06-D3(BJ)": 0.34, "rev-vdW-DF2": 0.16, "RPBE": 0.34, "ωB97M-V on a cluster": 0.42}, "agreement": "The slab's 3 methods with dispersion span 0.18 eV, or 75% of r²SCAN+rVV10's value.", "zero_point_term_to_add_eV": {"r²SCAN+rVV10": 0.02}}, {"quantity": "saddle's energy from the gas", "definition": "The energy of the saddle less that of the reactants apart. It's negative where the saddle lies below the gas's level.", "eV": {"r²SCAN+rVV10": 0.18, "HSE06-D3(BJ)": 0.32, "rev-vdW-DF2": 0.1, "RPBE": 0.43, "ωB97M-V on a cluster": 0.46}, "agreement": "The slab's 3 methods with dispersion agree on the sign, and span 0.22 eV, or 122% of r²SCAN+rVV10's value. RPBE, without dispersion, has the same sign as r²SCAN+rVV10.", "zero_point_term_to_add_eV": {"r²SCAN+rVV10": 0.05}}, {"quantity": "reverse barrier", "definition": "The energy of the saddle less that of the path's end.", "eV": {"r²SCAN+rVV10": 1.85, "HSE06-D3(BJ)": 1.92, "rev-vdW-DF2": 1.92, "RPBE": 2.13, "ωB97M-V on a cluster": null}, "agreement": "The slab's 3 methods with dispersion span 0.07 eV, or 4% of r²SCAN+rVV10's value.", "zero_point_term_to_add_eV": {"r²SCAN+rVV10": -0.16}}, {"quantity": "largest rise", "definition": "Each method's own largest rise from one state to a later one, between the reactants and the products, among the states that it calculated. In r²SCAN+rVV10 it's from the path's start to the saddle.", "eV": {"r²SCAN+rVV10": 0.24, "HSE06-D3(BJ)": 0.34, "rev-vdW-DF2": 0.16, "RPBE": 0.43, "ωB97M-V on a cluster": 0.46}, "agreement": "The slab's 3 methods with dispersion span 0.18 eV, or 75% of r²SCAN+rVV10's value.", "zero_point_term_to_add_eV": {"r²SCAN+rVV10": 0.02}}, {"quantity": "adsorption energy", "definition": "The energy of the path's start less that of the reactants apart. It's negative where the gas binds, before it reacts. Only places near the reacting sites were searched.", "eV": {"r²SCAN+rVV10": -0.06, "HSE06-D3(BJ)": -0.02, "rev-vdW-DF2": -0.06, "RPBE": 0.09, "ωB97M-V on a cluster": 0.04}, "agreement": "The slab's 3 methods with dispersion agree on the sign, and span 0.04 eV. RPBE, without dispersion, has the opposite sign to r²SCAN+rVV10. ωB97M-V on a cluster has the opposite sign to r²SCAN+rVV10.", "zero_point_term_to_add_eV": {"r²SCAN+rVV10": 0.03}}, {"quantity": "reaction energy", "definition": "The energy of the path's end less that of the reactants apart. It's negative where the step releases energy. The product is the minimum in which this path ends, and may not be the lowest.", "eV": {"r²SCAN+rVV10": -1.67, "HSE06-D3(BJ)": -1.6, "rev-vdW-DF2": -1.82, "RPBE": -1.7, "ωB97M-V on a cluster": null}, "agreement": "The slab's 3 methods with dispersion agree on the sign, and span 0.22 eV, or 13% of r²SCAN+rVV10's value. RPBE, without dispersion, has the same sign as r²SCAN+rVV10.", "zero_point_term_to_add_eV": {"r²SCAN+rVV10": 0.21}}], "rate_constants": {"about": "log₁₀ of rates in s⁻¹ over one saddle at one site, by harmonic transition-state theory. Each takes its method's energies, and r²SCAN+rVV10's quantum vibrations of the atoms that the zero-point terms cover, with those under 50 cm⁻¹ raised to that. The spread is that of the methods with dispersion. It isn't the whole error, since tunnelling, other paths, anharmonic motion and the other atoms' entropy are left out. None is given where a barrier is too low for the theory, or from a molecule that the method binds by under 3kT. They haven't been checked against measurements, and aren't rates of growth or etching.", "tables": [{"of": "From the gas over the saddle. It's for a free site and an ideal gas at 1 Torr, and holds while adsorbed molecules mostly desorb again. None is given where they would mostly fill the site.", "rates": [{"celsius": 25, "log10_per_second": {"r²SCAN+rVV10": 1.3, "HSE06-D3(BJ)": -0.9, "rev-vdW-DF2": 2.7, "RPBE": -2.8, "ωB97M-V on a cluster": -3.3}, "spread_in_decades": 6.0}, {"celsius": 250, "log10_per_second": {"r²SCAN+rVV10": 2.9, "HSE06-D3(BJ)": 1.6, "rev-vdW-DF2": 3.7, "RPBE": 0.6, "ωB97M-V on a cluster": 0.3}, "spread_in_decades": 3.4}, {"celsius": 600, "log10_per_second": {"r²SCAN+rVV10": 3.8, "HSE06-D3(BJ)": 3.0, "rev-vdW-DF2": 4.2, "RPBE": 2.4, "ωB97M-V on a cluster": 2.2}, "spread_in_decades": 2.0}]}, {"of": "Backwards from the path's end over the saddle.", "rates": [{"celsius": 25, "log10_per_second": {"r²SCAN+rVV10": -16.4, "HSE06-D3(BJ)": -17.5, "rev-vdW-DF2": -17.6, "RPBE": -21.1}, "spread_in_decades": 1.2}, {"celsius": 250, "log10_per_second": {"r²SCAN+rVV10": -3.8, "HSE06-D3(BJ)": -4.4, "rev-vdW-DF2": -4.5, "RPBE": -6.5}, "spread_in_decades": 0.7}, {"celsius": 600, "log10_per_second": {"r²SCAN+rVV10": 3.0, "HSE06-D3(BJ)": 2.6, "rev-vdW-DF2": 2.6, "RPBE": 1.4}, "spread_in_decades": 0.4}]}]}, "notes": ["rev-vdW-DF2's values are less sure, since the program warned of the path's end (changed spin).", "ωB97M-V on a cluster gave no energy for the path's end. A closed shell or a doublet on the cluster can't stand for the slab's spin."], "states": {"about": "All of these are r²SCAN+rVV10's, unless a key names another method. An atom's number is its place in the cell, and a bonded neighbour is any atom within about 1.3 times the sum of the covalent radii, which at a saddle can be a mere contact. Energies count from the surface before the step, with any arriving gas far away. An imaginary wavenumber is from DFT's curvature along a direction that the optimiser's model gave, so its size is a lower limit. Stiff vibrations are the harmonic ones above 1300 cm⁻¹, of the atoms around the reacting bonds alone. Bader's charges are left out where their basins were doubtful, and on a slab with covalent bonds between like atoms, where their signs can mislead. Löwdin's are on another scale, and are too positive by the electrons that their orbitals miss, as their mean shows. Atoms' moments are Hirshfeld's. A slab's gap and edges are those of the whole thin slab at its k-points, surface states and underside included, so they aren't the material's own. Those points omit Γ, so they can overstate even the slab's gap, and serve only to compare states. The dipole is the whole cell's, and is positive where its positive end is on top.", "in_order": [{"state": "the surface before the step", "is": "a minimum", "bonded_neighbours_Å": {"Ge50": "Cl83 2.17, Cl81 2.17, Cl74 2.17, Si47 2.52"}, "loewdin_charges_e": {"Ge50": 0.7, "mean of all atoms": 0.04}, "gap_eV": {"r²SCAN+rVV10": 1.56, "HSE06-D3(BJ)": 1.98}, "band_edges_from_the_vacuum_eV": {"r²SCAN+rVV10": {"highest_filled": -6.51, "lowest_empty": -4.95}, "HSE06-D3(BJ)": {"highest_filled": -6.79, "lowest_empty": -4.81}}, "dipole_e_Å": -1.03}, {"state": "the arriving gas", "is": "an atom of H", "bonded_neighbours_Å": {"H85": "none"}, "loewdin_charges_e": {"H85": 0.0, "mean of all atoms": 0.0}, "moments_muB": {"molecule": 1.0, "H85": 1.0}}, {"state": "the path's start", "is": "a minimum", "energy_eV": -0.06, "lengths_Å": {"Ge50–H85": 3.33}, "bonded_neighbours_Å": {"Ge50": "Cl83 2.17, Cl81 2.18, Cl74 2.18, Si47 2.52", "H85": "none"}, "loewdin_charges_e": {"Ge50": 0.69, "H85": -0.01, "mean of all atoms": 0.04}, "moments_muB": {"cell": 1.0, "H85": 0.91}, "gap_eV": {"r²SCAN+rVV10": 1.55, "HSE06-D3(BJ)": 1.98}, "dipole_e_Å": -1.04}, {"state": "the saddle", "is": "a saddle", "energy_eV": 0.18, "lengths_Å": {"Ge50–H85": 2.01}, "imaginary_wavenumber_per_cm": 304, "bonded_neighbours_Å": {"Ge50": "Cl83 2.17, Cl81 2.23, Cl74 2.24, Si47 2.55", "H85": "none"}, "loewdin_charges_e": {"Ge50": 0.66, "H85": 0.06, "mean of all atoms": 0.04}, "moments_muB": {"cell": 1.0, "H85": 0.56, "Cl74": 0.13, "Cl81": 0.13}, "gap_eV": {"r²SCAN+rVV10": 1.48, "HSE06-D3(BJ)": 1.93}, "dipole_e_Å": -0.93}, {"state": "the path's end", "is": "a minimum", "energy_eV": -1.67, "lengths_Å": {"Ge50–H85": 1.52}, "stiff_vibrations_per_cm": [2138], "bonded_neighbours_Å": {"Ge50": "H85 1.52, Cl83 2.14, Cl81 2.15, Si47 2.51", "H85": "Ge50 1.52"}, "loewdin_charges_e": {"Ge50": 0.65, "H85": -0.01, "mean of all atoms": 0.04}, "moments_muB": {"cell": 1.0, "Ge38": 0.45}, "gap_eV": {"r²SCAN+rVV10": 0.58, "HSE06-D3(BJ)": 0.9}, "dipole_e_Å": -1.0, "other_bonds_since_the_reactants": "Si47–Cl74 formed, and Ge38–Si47 and Ge50–Cl74 parted"}]}, "structures": {"about": "Positions in Å of the reacting groups and the atoms that hold them, with the vacuum along +z. The minima and saddles are r²SCAN+rVV10's. The slab is periodic in its plane, so two bonded atoms may be printed a cell apart.", "the path's start": "Si47 9.90 9.75 14.28; Ge50 9.25 9.27 16.66; Cl74 8.76 11.38 16.91; Cl81 11.08 8.68 17.67; Cl83 7.83 8.46 18.08; H85 9.83 10.66 19.62", "the saddle": "Si47 9.91 9.74 14.28; Ge50 9.33 9.29 16.72; Cl74 8.60 11.41 16.65; Cl81 11.20 8.45 17.58; Cl83 7.87 8.47 18.10; H85 9.81 10.28 18.41", "the path's end": "Si47 9.58 10.59 15.15; Ge50 8.66 10.03 17.42; Cl74 9.79 12.59 15.83; Cl81 10.35 9.50 18.63; Cl83 7.32 8.42 17.87; H85 8.09 11.32 18.01"}, "notes_on_the_results": {"doubts": ["The layer is crowded, with a Cl of the reacting atom 3.06 Å from another atom's, and the energies include that strain or its relief.", "By the path's end, Ge38–Si47 and Ge50–Cl74 parted too. The search didn't ask for that, and the energies include it.", "A lower electronic state turned up at the path's end, and was relaxed there. The path itself was followed in a higher one."]}, "run_times": ["search for the lowest product with the learned potential PET-MAD and D3(BJ), 3 runs (82 to 85 atoms): 128 to 290 s each on 16 vCPUs (AMD EPYC, Intel Xeon).", "r²SCAN+rVV10 relaxation, with the learned potential PET-MAD choosing the steps, 15 runs (80 to 85 atoms): 36 to 918 s each on 16 vCPUs (AMD EPYC, Intel Xeon).", "r²SCAN+rVV10 single point, with a search for lower electronic states, 18 runs (80 to 85 atoms): 75 to 314 s each on 16 vCPUs (AMD EPYC, AMD EPYC 9755, Intel Xeon, Intel Xeon 6975P-C).", "r²SCAN+rVV10 relaxation of a molecule in the DFT code, with the learned potential PET-MAD choosing the steps, 4 runs (1 to 5 atoms): 10 to 36 s each on 8 vCPUs (AMD EPYC, Intel Xeon).", "r²SCAN+rVV10 single point of a molecule in the DFT code, with a search for lower electronic states, 4 runs (1 to 5 atoms): 13 to 39 s each on 8 vCPUs (AMD EPYC, Intel Xeon).", "relaxations with the learned potential PET-MAD and D3(BJ) (84 atoms): 115 s on 8 vCPUs (Intel Xeon).", "search for the step's paths with the learned potential PET-MAD and D3(BJ), 2 runs (85 atoms): 1,242 to 5,223 s each on 16 vCPUs (AMD EPYC).", "starts for a second search with the learned potential PET-MAD and D3(BJ), 2 runs (85 atoms): 142 to 250 s each on 8 vCPUs (AMD EPYC, Intel Xeon).", "searches for saddles and their ends with a learned potential, and not DFT, 2 runs (85 atoms): 90 to 135 s each on one shared H100.", "single points on a second search's paths with the learned potential PET-MAD and D3(BJ), 2 runs (85 atoms): 38 to 130 s each on 4 vCPUs (Intel Xeon).", "r²SCAN+rVV10 search for saddles and their ends in the DFT code, with the learned potential PET-MAD choosing the steps, 2 runs (85 atoms): 1,115 to 23,869 s each on 16 vCPUs (AMD EPYC).", "first guesses at the step's saddles with the learned potential PET-MAD and D3(BJ) (85 atoms): 409 s on 16 vCPUs (AMD EPYC).", "relaxations with a learned potential, and not DFT (80 atoms): 5 s on one shared H100.", "checks of the proposed structures with the learned potential PET-MAD and D3(BJ) (85 atoms): 55 s on 8 vCPUs (AMD EPYC).", "rev-vdW-DF2 single point, with a search for lower electronic states, 5 runs (80 to 85 atoms): 58 to 202 s each on 16 vCPUs (AMD EPYC, Intel Xeon).", "RPBE single point, with a search for lower electronic states, 5 runs (80 to 85 atoms): 82 to 164 s each on 16 vCPUs (AMD EPYC, Intel Xeon).", "HSE06-D3(BJ) single point, with a search for lower electronic states, 3 runs (80 to 85 atoms): 18 to 27 s each on one H100.", "rev-vdW-DF2 single point of a molecule in the DFT code, with a search for lower electronic states, 2 runs (1 to 5 atoms): 11 to 17 s each on 8 vCPUs (AMD EPYC, Intel Xeon).", "RPBE single point of a molecule in the DFT code, with a search for lower electronic states, 2 runs (1 to 5 atoms): 8 to 12 s each on 8 vCPUs (AMD EPYC, Intel Xeon).", "HSE06-D3(BJ) single point of a molecule in the DFT code, with a search for lower electronic states, 2 runs (1 to 5 atoms): 8 to 29 s each on 8 vCPUs (AMD EPYC, Intel Xeon).", "HSE06-D3(BJ) single point, with a search for lower electronic states, 2 runs (84 atoms): 789 to 1,173 s each on 16 vCPUs (Intel Xeon).", "r²SCAN+rVV10 force constants by finite differences in the DFT code, 7 runs (80 to 85 atoms): 875 to 3,270 s each on 16 vCPUs (AMD EPYC 9755, Intel Xeon 6975P-C).", "r²SCAN+rVV10 force constants by finite differences in the DFT code, 2 runs (1 to 5 atoms): 29 to 116 s each on 8 vCPUs (AMD EPYC, Intel Xeon).", "ωB97M-V single point, with a search for lower electronic states (85 atoms): 55 s on one H100.", "rev-vdW-DF2 single points on 3 structures in the DFT code, with a search for lower electronic states (85 atoms): 422 s on 16 vCPUs (AMD EPYC).", "RPBE single points on 3 structures in the DFT code, with a search for lower electronic states (85 atoms): 215 s on 16 vCPUs (AMD EPYC).", "HSE06-D3(BJ) single points on 3 structures in the DFT code, with a search for lower electronic states (85 atoms): 60 s on one H100.", "single points of a molecule or a capped cluster in HSE06-D3(BJ), ωB97M-V, r²SCAN+rVV10, in a triple-zeta basis, in the DFT code, 3 runs (27 to 28 atoms): 32 to 128 s each on 16 vCPUs (AMD EPYC, Intel Xeon Platinum 8259CL).", "single points of a molecule or a capped cluster in HSE06-D3(BJ), ωB97M-V, r²SCAN+rVV10, in a triple-zeta basis, in the DFT code (1 atoms): 4 s on 8 vCPUs (AMD EPYC).", "search for open lines to the bond with the learned potential PET-MAD and D3(BJ) (85 atoms): 466 s on 16 vCPUs (AMD EPYC).", "r²SCAN+rVV10 search for a direct attack in the DFT code, with the learned potential PET-MAD choosing the steps, 5 runs (85 atoms): 497 to 928 s each on 16 vCPUs (AMD EPYC, Intel Xeon)."]}